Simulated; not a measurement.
{"formula": "KZn2AsH2", "space_group": "P2_1/m", "property": "spin–orbit splittings at the band edges", "method": {"name": "r²SCAN with spin–orbit coupling", "program": "dft", "known_error": "In our tests on 11 semiconductors with no atom heavier than tellurium, r²SCAN's split-off energies were typically 5% under the measured ones (in Carrier and Wei, arXiv:cond-mat/0403409), while its gaps are usually too narrow, and its spin splittings have had only one test against measurement (Sakano et al., arXiv:1205.3005)."}, "notes": ["The bands, and so the gap, were made self-consistent with spin–orbit coupling, with no atom moved.", "The crystal has an inversion, which with time reversal keeps every level twofold, so no band's spins are split.", "Coordinates of k are in the reciprocal axes of the conventional cell.", "The remaining notes are on the crystal's structure and ground state.", "The gap in r²SCAN is typically 20 to 30% too narrow, by our tests."], "values": {"r²SCAN_gap_without_the_coupling_eV": 2.12, "r²SCAN_gap_with_the_coupling_eV": 2.11, "valence_top_at": "Γ", "conduction_bottom_at": "zone-boundary point k = (0, 0, 0.5)", "valence_spin_splitting_meV": 0, "valence_spin_splitting_coefficient_α_eV_Å": 0, "conduction_spin_splitting_meV": 0, "conduction_spin_splitting_coefficient_α_eV_Å": 0}, "structure": {"cell": {"a": 7.266, "b": 4.996, "c": 7.35, "beta": 117.89}, "sites": [["K", "2e", 0.1872, 0.25, 0.2965], ["Zn", "4f", 0.3494, 0.5002, 0.8023], ["As", "2e", 0.6891, 0.25, 0.9196], ["H", "2e", 0.1638, 0.25, 0.6801], ["H", "2e", 0.6796, 0.25, 0.3763]], "relaxed_in": "r²SCAN", "starting_structure": "a calculated one from the Alexandria database"}, "ground_state": {"method": "r²SCAN", "program": "dft", "energy_above_hull_meV_per_atom": 43, "magnetic_order": "none"}, "notes_on_the_results": {"notes": ["Without the coupling, neither edge is a threefold level that lies clear of the other bands, so no split-off energy is given."]}, "run_times": {"this_property": ["r²SCAN+SOC single point with band energies (12 atoms, 48 k-points, with a search for the band edges over many further k-points): 5 s on 16 vCPUs (AMD EPYC)."]}}